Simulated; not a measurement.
{"formula": "CaGa2Se4", "space_group": "I422", "property": "band gap", "method": {"name": "HSE06, without phonons or spin–orbit coupling, but for the values that name the coupling", "program": "dft", "known_error": "In our tests on 150 semiconductors to which it gave 1 to 4 eV, HSE06 missed the measured gap by 0.3 eV on average, and was up to about 1 eV too narrow in ionic ones."}, "notes": ["HSE06's band edges were sought on its k-mesh, at points where the ground state's bands lie at or near their edges, and where its own levels pointed to a narrower gap. So a place that symmetry doesn't fix is usually taken from those bands, and is only rough.", "Coordinates of k are in the reciprocal axes of the conventional cell."], "values": {"band_gap_eV": 2.63, "gap_type": "indirect", "valence_top_at": "near k = (0.24, 0.24, 0)", "conduction_bottom_at": "zone-boundary point k = (1, 0, 0)", "least_direct_gap_eV": 2.84, "least_direct_gap_at": "zone-boundary point k = (1, 0, 0)", "band_gap_with_spin_orbit_eV": 2.59}, "structure": {"cell": {"a": 7.487, "c": 6.196}, "sites": [["Ca", "2a", 0, 0, 0], ["Ga", "4c", 0, 0.5, 0], ["Se", "8j", 0.1749, 0.6749, 0.25]], "relaxed_in": "r²SCAN+rVV10", "starting_structure": "a calculated one from the Alexandria database"}, "ground_state": {"method": "r²SCAN+rVV10", "program": "dft", "energy_above_hull_meV_per_atom": 34, "band_gap_eV": 2.05, "magnetic_order": "none"}, "notes_on_the_results": {"notes": ["The gap with spin–orbit coupling is HSE06's, less the 0.04 eV that the coupling takes from the gap in r²SCAN on this structure.", "The remaining notes are on the crystal's structure and ground state.", "The crystal lies 34 meV per atom above another structure of this formula, a measured one (COD 1537523) in space group Fddd."]}, "run_times": {"this_property": ["HSE06 single point with band energies (7 atoms, 45 k-points, bands at 8 k-points): 15 s on 16 vCPUs (AMD EPYC).", "r²SCAN single point, 2 runs (7 atoms): 6 s (45 k-points) and 11 s (6×6×6 k-mesh) on 4 vCPUs (AMD EPYC).", "r²SCAN single point with band energies, 3 runs (7 atoms, 45 k-points): from 8 s (bands at 21 k-points) to 14 s (bands at 61 k-points) on 4 vCPUs (AMD EPYC), summing to 31 s.", "r²SCAN+SOC single point with band energies (7 atoms, 45 k-points, with a search for the band edges over many further k-points): 25 s on 16 vCPUs (AMD EPYC).", "Together these used 14 vCPU-minutes.", "Of these, the runs added for a study of the band edges with spin–orbit coupling (methods run: r²SCAN, r²SCAN+SOC) used 9.9 vCPU-minutes.", "A calculation may also rest on runs that weren't added for it."]}}